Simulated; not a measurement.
{"formula": "MnV4Se8", "space_group": "F-43m", "property": "infrared spectrum", "method": {"name": "r²SCAN, from the harmonic vibrations at Γ and the Born charges, with those charges from Berry phases, and with the electronic permittivity in HSE06", "program": "dft", "known_error": "In our tests of r²SCAN on 200 measured infrared and Raman lines of 41 crystals, half of the frequencies were within 1.6% and nine in ten within 7%, soft ones worst, but no intensity was compared with a measurement; none of those tests was on a magnet."}, "notes": ["In our tests HSE06's electronic permittivity was 5% below the measured one in MnO, and 7 to 25% below PBEsol+U's in four oxides.", "By symmetry, the optical modes are 3A1 + 3E, seen in Raman spectra alone; 6T2, seen in both Raman and infrared spectra; and 3T1, seen in neither.", "Only a few kinds of bond are examined in naming a mode's motion, so it may also stretch others.", "The lines are at their harmonic, transverse frequencies. Stability away from Γ wasn't calculated. Intensities are areas, averaged over directions and for a mole of the formula as it's written. A relative one has the largest as 100, and is null where symmetry forbids the line. Only the main shares of the kinetic energy are given.", "The remaining notes are on the crystal's structure and ground state.", "r²SCAN can choose the wrong magnetic order, or give one to a crystal that really has none."], "caution": "The crystal's structure or ground state is in some doubt; see the notes after the results.", "structure": {"cell": {"a": 10.332}, "sites": [["Mn", "4a", 0, 0, 0], ["V", "16e", 0.3902, 0.3902, 0.3902], ["Se", "16e", 0.137, 0.137, 0.137], ["Se", "16e", 0.6271, 0.6271, 0.6271]], "relaxed_in": "r²SCAN", "starting_structure": "a calculated one from the Alexandria database"}, "values": {"infrared_active_lines": 6, "strongest_line_cm-1": 215, "its_intensity_km_per_mol": 635, "total_intensity_km_per_mol": 1054, "highest_polar_longitudinal_frequency_cm-1": 320, "lines": [{"frequency_cm-1": 87, "symmetry": "T1", "relative_intensity": null, "raman_active": false, "kinetic_energy": "Se 77%, V 23%"}, {"frequency_cm-1": 107, "symmetry": "T2", "relative_intensity": 0, "raman_active": true, "kinetic_energy": "Se 59%, Mn 35%"}, {"frequency_cm-1": 131, "symmetry": "T1", "relative_intensity": null, "raman_active": false, "kinetic_energy": "Se 100%"}, {"frequency_cm-1": 132, "symmetry": "E", "relative_intensity": null, "raman_active": true, "kinetic_energy": "Se 90%"}, {"frequency_cm-1": 141, "symmetry": "T2", "relative_intensity": 7, "raman_active": true, "kinetic_energy": "Se 84%, V 16%"}, {"frequency_cm-1": 148, "symmetry": "E", "relative_intensity": null, "raman_active": true, "kinetic_energy": "Se 87%"}, {"frequency_cm-1": 165, "symmetry": "T2", "relative_intensity": 4, "raman_active": true, "kinetic_energy": "Se 89%"}, {"frequency_cm-1": 203, "symmetry": "A1", "relative_intensity": null, "raman_active": true, "kinetic_energy": "Se 88%"}, {"frequency_cm-1": 215, "symmetry": "T2", "relative_intensity": 100, "raman_active": true, "kinetic_energy": "V 75%, Se 23%", "motion": "stretches V–Se"}, {"frequency_cm-1": 224, "symmetry": "A1", "relative_intensity": null, "raman_active": true, "kinetic_energy": "Se 99%"}, {"frequency_cm-1": 227, "symmetry": "T1", "relative_intensity": null, "raman_active": false, "kinetic_energy": "V 77%, Se 23%", "motion": "stretches V–Se"}, {"frequency_cm-1": 228, "symmetry": "E", "relative_intensity": null, "raman_active": true, "kinetic_energy": "V 77%, Se 23%", "motion": "stretches V–Se"}, {"frequency_cm-1": 249, "symmetry": "T2", "relative_intensity": 47, "raman_active": true, "kinetic_energy": "Mn 54%, Se 46%", "motion": "stretches Mn–Se"}, {"frequency_cm-1": 292, "symmetry": "A1", "relative_intensity": null, "raman_active": true, "kinetic_energy": "V 86%", "motion": "stretches V–Se"}, {"frequency_cm-1": 319, "symmetry": "T2", "relative_intensity": 8, "raman_active": true, "kinetic_energy": "V 72%, Se 28%", "motion": "stretches V–Se"}]}, "ground_state": {"method": "r²SCAN", "program": "dft", "energy_above_hull_meV_per_atom": 0, "magnetic_order": "ferromagnetic"}, "notes_on_the_results": {"notes": ["The Born charges, as means over directions and each element's atoms, are 2.18 for Mn, 0.67 for V and −0.61 for Se. A line's dipole needn't follow from the mean Born charges, since their principal values run from −0.16 to 2.35 for V and from −1.65 to 0.36 for Se. A flat surface's strongest phonon polariton, at which the permittivity is −1, lies at 220 cm⁻¹.", "The remaining notes are on the crystal's structure and ground state.", "Without a U, the gap in r²SCAN of a compound with moments on an open d shell can be several times too narrow."]}, "run_times": {"this_property": ["r²SCAN finite-difference Γ-point phonons with their ground state (13 atoms, 5×5×5 k-mesh, spin-polarised): 4.8 min on 16 vCPUs (Intel Xeon).", "r²SCAN single point with Berry-phase polarisation, 2 runs (13 atoms, 5×5×5 k-mesh, spin-polarised): 36 to 78 s each on 4 vCPUs (Intel Xeon).", "r²SCAN single point with Berry-phase polarisation, 6 runs (13 atoms, 5×5×5 k-mesh, spin-polarised): 20 to 42 s each on 16 vCPUs (Intel Xeon), summing to 3.0 min.", "HSE06 single point (13 atoms, 3×3×3 k-mesh, spin-polarised): 61 s on 16 vCPUs (Intel Xeon).", "HSE06 DFPT permittivity and Born charges with their ground state (13 atoms, 3×3×3 k-mesh, 6×6×6 k-mesh for the field's response in a reduced basis, 2×2×2 k-mesh for the exact exchange in that response, spin-polarised): 19 min on 32 vCPUs (Intel Xeon).", "Together these used 12 vCPU-hours."]}}